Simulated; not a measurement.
{"formula": "C4H7NO6P2S2", "space_group": "P-1", "property": "effective masses", "method": {"name": "r²SCAN+rVV10 without spin–orbit coupling or phonons, as the bare bands' conductivity masses, averaged over each edge's carriers at 300 K", "program": "The DFT code and BoltzTraP2 26.3.1"}, "notes": ["A carrier's mass is the harmonic mean over directions.", "The distance to the next band is the least at one k-point, among the states within 0.1 eV of the edge.", "A density-of-states mass gives the effective density of states at 300 K, and can lie under the conductivity mass where a band isn't parabolic.", "Coordinates of k are in the reciprocal axes of the conventional cell.", "The remaining notes are on the crystal's structure and ground state.", "The gap in r²SCAN+rVV10 is typically 20 to 30% too narrow, by our tests."], "caution": "Some of these results are doubtful; see the notes after them.", "values": {"electron_mass_mₑ": 5.3, "electron_masses_by_direction_mₑ": {"at 24° from the normal to the bc plane": 3.2, "at 13° from [011]": 5.3, "at 26° from the normal to the ac plane": 16}, "electron_density_of_states_mass_mₑ": 6.3, "effective_density_of_conduction_states_at_300_K_per_cm3": 4e+20, "conduction_bottom_at": "zone-boundary point k = (0, 0.5, 0)", "distance_to_the_next_conduction_band_eV": 0.13, "hole_mass_mₑ": 6.7, "hole_masses_by_direction_mₑ": {"at 22° from the normal to the bc plane": 3.9, "at 14° from [011]": 7.9, "at 17° from [1−11]": 16}, "hole_density_of_states_mass_mₑ": 5.2, "effective_density_of_valence_states_at_300_K_per_cm3": 3e+20, "valence_top_at": "zone-boundary point k = (0.5, 0, 0.5)", "distance_to_the_next_valence_band_eV": 0.25}, "structure": {"cell": {"a": 7.29, "b": 7.718, "c": 8.952, "alpha": 68.11, "beta": 85.3, "gamma": 82.59}, "sites": [["C", "2i", 0.1895, 0.0154, 0.3771], ["C", "2i", 0.2431, 0.8588, 0.5038], ["C", "2i", 0.2614, 0.252, 0.8128], ["C", "2i", 0.2633, 0.1497, 0.5481], ["H", "2i", 0.0167, 0.6691, 0.9051], ["H", "2i", 0.1382, 0.0241, 0.2646], ["H", "2i", 0.1408, 0.3063, 0.3252], ["H", "2i", 0.2404, 0.7147, 0.5165], ["H", "2i", 0.2752, 0.0982, 0.8639], ["H", "2i", 0.2654, 0.7834, 0.1605], ["H", "2i", 0.4279, 0.3721, 0.1237], ["P", "2i", 0.0223, 0.3396, 0.8475], ["P", "2i", 0.4463, 0.3215, 0.896], ["O", "2i", 0.0136, 0.5509, 0.7964], ["O", "2i", 0.0208, 0.7546, 0.9666], ["O", "2i", 0.0973, 0.7326, 0.2408], ["O", "2i", 0.3702, 0.297, 0.0694], ["O", "2i", 0.3892, 0.8299, 0.0945], ["O", "2i", 0.4881, 0.518, 0.7956], ["N", "2i", 0.2006, 0.1766, 0.405], ["S", "2i", 0.3109, 0.3357, 0.5955], ["S", "2i", 0.3123, 0.9154, 0.6573]], "relaxed_in": "r²SCAN+rVV10", "starting_structure": "a measured one from the Crystallography Open Database"}, "ground_state": {"method": "r²SCAN+rVV10", "program": "dft", "energy_above_hull_meV_per_atom": 165, "magnetic_order": "none"}, "notes_on_the_results": {"on_the_method": {"known_error": "We have no test on bands as narrow as its electrons' and holes', whose masses depend strongly on the functional, and whose real carriers often hop as small polarons."}}, "run_times": {"this_property": ["r²SCAN+rVV10 single point with band energies, 5 runs (44 atoms, 24 k-points): from 7 s (bands at 1 k-point) to 35 s (bands at 320 k-points) on 16 vCPUs (AMD EPYC), summing to 1.8 min.", "BoltzTraP2, band interpolation and Boltzmann transport (44 atoms, 4 bands, 317 irreducible k-points): 2 s on 4 vCPUs (AMD EPYC).", "Together these used 28 vCPU-minutes."]}}